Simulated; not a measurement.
{"formula": "C32H40N2S2", "space_group": "P-1", "property": "orbital make-up of the electronic states", "method": {"name": "r²SCAN+rVV10, with Löwdin's projections of the states", "program": "our DFT code", "known_error": "In our tests on 61 crystals, our DFT code and VASP agreed within 0.05 eV on a centre and 1 point on a share nine times in ten, but another choice of orbitals often changes a share by 10 to 60% of itself, and typically moves a centre by 0.1 eV, or by 0.3 for an early metal's d and 0.7 for a metal's p."}, "notes": ["Our DFT code projects the states on free atoms' orbitals, made orthogonal by Löwdin's method, and our own script averages over energy, so counts and shares are approximate.", "A shell's centre is the mean energy of the middle 80% of its filled states, over all its element's atoms, and its marks are the means around their 10% and 90% points. Its count includes its share of the bonds, so a formally empty shell has one too.", "Energies are from the valence-band top, and states are counted down to −12 eV. A shell may have gaps between its marks, so its centre is a mean and needn't be a level. Weight in a distant band can pull a mark far out, and the centre too.", "The shares of the highest filled and the lowest empty state are means over any states that are degenerate with them. Those within 0.3 eV can differ, since a flatter band nearby can outweigh that state.", "The rest of the states lies in shells that aren't named, such as most elements' outer s, or in no orbital, as between the atoms."], "caution": "Some of these results are doubtful; see the notes after them.", "values": {"filled_shells": {"C 2p": {"electrons_per_atom": 2.9, "centre_eV": -5.26, "lower_mark_eV": -9.5, "upper_mark_eV": -2.2}, "H 1s": {"electrons_per_atom": 0.7, "centre_eV": -5.64, "lower_mark_eV": -10.3, "upper_mark_eV": -2.9}, "N 2p": {"electrons_per_atom": 3.5, "centre_eV": -3.95, "lower_mark_eV": -9.3, "upper_mark_eV": -1.3}, "S 3p": {"electrons_per_atom": 3.8, "centre_eV": -3.91, "lower_mark_eV": -7.8, "upper_mark_eV": -1.6}}, "shares_within_0.3_eV_of_the_valence_band_top_percent": {"C 2p": 92, "N 2p": 4, "H 1s": 2, "S 3p": 1, "the rest": 1}, "shares_within_0.3_eV_of_the_conduction_band_bottom_percent": {"C 2p": 71, "S 3p": 16, "N 2p": 8, "H 1s": 2, "the rest": 4}, "shares_of_the_highest_filled_state_percent": {"C 2p": 93, "N 2p": 4, "H 1s": 1, "S 3p": 1, "the rest": 1}, "shares_of_the_lowest_empty_state_percent": {"C 2p": 70, "S 3p": 18, "N 2p": 8, "H 1s": 1, "the rest": 4}}, "structure": {"cell": {"a": 5.787, "b": 10.785, "c": 11.81, "alpha": 65.13, "beta": 85.1, "gamma": 82.45}, "sites": [["C", "2i", -0.0008, 0.2437, 0.0518], ["C", "2i", 0.0376, 0.6574, 0.0688], ["C", "2i", 0.0985, 0.5491, 0.7417], ["C", "2i", 0.1062, 0.4541, 0.3291], ["C", "2i", 0.114, 0.3423, 0.4617], ["C", "2i", 0.1214, 0.4388, 0.8723], ["C", "2i", 0.1365, 0.0326, 0.3181], ["C", "2i", 0.1973, 0.2426, 0.1123], ["C", "2i", 0.2387, 0.963, 0.4352], ["C", "2i", 0.249, 0.1439, 0.2385], ["C", "2i", 0.3115, 0.4301, 0.9417], ["C", "2i", 0.3175, 0.3469, 0.5328], ["C", "2i", 0.3262, 0.2394, 0.667], ["C", "2i", 0.4295, 0.021, 0.4468], ["C", "2i", 0.4591, 0.8659, 0.1314], ["C", "2i", 0.4668, 0.7555, 0.2642], ["H", "2i", -0.0149, 0.0019, 0.2927], ["H", "2i", 0.0505, 0.6478, 0.4876], ["H", "2i", 0.0879, 0.6497, 0.7455], ["H", "2i", 0.0977, 0.5546, 0.3325], ["H", "2i", 0.1263, 0.8298, 0.9015], ["H", "2i", 0.1271, 0.2413, 0.4588], ["H", "2i", 0.1917, 0.6555, 0.1157], ["H", "2i", 0.1746, 0.8735, 0.51], ["H", "2i", 0.164, 0.2521, 0.7184], ["H", "2i", 0.2613, 0.5422, 0.6885], ["H", "2i", 0.27, 0.4423, 0.2788], ["H", "2i", 0.3104, 0.4497, 0.5316], ["H", "2i", 0.3356, 0.1367, 0.6678], ["H", "2i", 0.3043, 0.8679, 0.0836], ["H", "2i", 0.3056, 0.7675, 0.3162], ["H", "2i", 0.3877, 0.1497, 0.9238], ["H", "2i", 0.437, 0.5056, 0.9018], ["H", "2i", 0.4813, 0.333, 0.483], ["H", "2i", 0.4574, 0.9674, 0.1312], ["H", "2i", 0.4753, 0.6535, 0.2638], ["N", "2i", 0.3504, 0.3363, 0.057], ["S", "2i", 0.4863, 0.1612, 0.3089]], "relaxed_in": "r²SCAN+rVV10", "starting_structure": "a measured one from the Crystallography Open Database"}, "ground_state": {"method": "r²SCAN+rVV10", "program": "our DFT code", "energy_above_hull_meV_per_atom": 115, "magnetic_order": "none"}, "notes_on_the_results": {"notes": ["What a shell has below the lowest energy that is counted, as in the 2s bands of N, O and F, is left out, so its count can be short. That limit may run through a band here, so the marks and centres of H 1s may depend on it.", "The remaining notes are on the crystal's structure and ground state.", "Its volume ends 6% smaller than in the measured structure from which it began. The calculation leaves out thermal and zero-point expansion.", "In our tests on crystals of molecules, so narrow a gap in r²SCAN+rVV10 was typically 25 to 40% narrower than HSE06's, which may itself be too narrow."]}, "run_times": {"this_property": ["Our DFT code, r²SCAN+rVV10 single point with density of states (76 atoms, 45 k-points, 360-point k-mesh for the density of states): 4.4 min on 16 vCPUs (Intel Xeon)."]}}